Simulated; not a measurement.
{"formula": "Ta9NbSeS3", "space_group": "P4mm", "property": "orbital make-up of the electronic states", "method": {"name": "r²SCAN+rVV10, with Löwdin's projections of the states", "program": "our DFT code", "known_error": "In our tests on 61 crystals, our DFT code and VASP agreed within 0.05 eV on a centre and 1 point on a share nine times in ten, but another choice of orbitals often changes a share by 10 to 60% of itself, and typically moves a centre by 0.1 eV, or by 0.3 for an early metal's d and 0.7 for a metal's p."}, "notes": ["Our DFT code projects the states on free atoms' orbitals, made orthogonal by Löwdin's method, and our own script averages over energy, so counts and shares are approximate.", "A shell's centre is the mean energy of the middle 80% of its filled states, over all its element's atoms, and its marks are the means around their 10% and 90% points. Its count includes its share of the bonds, so a formally empty shell has one too.", "Energies are from the Fermi level, and states are counted down to −17 eV. A shell may have gaps between its marks, so its centre is a mean and needn't be a level. Weight in a distant band can pull a mark far out, and the centre too.", "Densities of states are of both spins, and are converged to about 5%, except beside narrow peaks and in dips. Those at the Fermi level are averaged over about 0.1 eV, so beside a steep edge they take in its tail.", "The rest of the states lies in shells that aren't named, such as most elements' outer s, or in no orbital, as between the atoms. Most metals' empty p shells aren't projected on, so their neighbours' counts and shares take in part of that weight.", "These states are calculated without spin–orbit coupling, which would split Se 4p and Ta 5d."], "structure": {"cell": {"a": 3.312, "c": 22.214}, "sites": [["Ta", "1a", 0, 0, 0], ["Ta", "1a", 0, 0, 0.1451], ["Ta", "1a", 0, 0, 0.4105], ["Ta", "1a", 0, 0, 0.5612], ["Ta", "1a", 0, 0, 0.7085], ["Ta", "1b", 0.5, 0.5, 0.0722], ["Ta", "1b", 0.5, 0.5, 0.4886], ["Ta", "1b", 0.5, 0.5, 0.6338], ["Ta", "1b", 0.5, 0.5, 0.9232], ["Nb", "1b", 0.5, 0.5, 0.2246], ["Se", "1b", 0.5, 0.5, 0.764], ["S", "1a", 0, 0, 0.2659], ["S", "1a", 0, 0, 0.8793], ["S", "1b", 0.5, 0.5, 0.3673]], "relaxed_in": "r²SCAN+rVV10", "starting_structure": "a calculated one, made by putting other elements into a structure from the Materials Project or the Crystallography Open Database and relaxing it with the learned potential PET-OMat"}, "values": {"filled_shells": {"Ta 5d": {"electrons_per_atom": 4.0, "centre_eV": -2.32, "lower_mark_eV": -5.6, "upper_mark_eV": -0.6}, "Nb 4d": {"electrons_per_atom": 4.3, "centre_eV": -3.05, "lower_mark_eV": -8.0, "upper_mark_eV": -0.5}, "Se 4p": {"electrons_per_atom": 4.3, "centre_eV": -5.1, "lower_mark_eV": -7.4, "upper_mark_eV": -2.5}, "S 3p": {"electrons_per_atom": 4.4, "centre_eV": -5.68, "lower_mark_eV": -7.7, "upper_mark_eV": -3.0}}, "states_at_the_fermi_level_per_eV_per_atom": 0.48, "mean_states_per_eV_per_atom_in_ranges_from_the_fermi_level": {"−1.5 to 0 eV": 0.78, "−0.3 to 0 eV": 0.53, "0 to 0.3 eV": 0.48, "0 to 1.5 eV": 0.59}, "shares_at_the_fermi_level_percent": {"Ta 5d": 74, "Nb 4d": 10, "S 3p": 4, "Se 4p": 2, "the rest": 9}, "states_at_the_fermi_level_per_eV_per_atom_of_its_element": {"Ta 5d": 0.55, "Nb 4d": 0.7, "Se 4p": 0.1, "S 3p": 0.093}}, "ground_state": {"method": "r²SCAN+rVV10", "program": "our DFT code", "energy_above_hull_meV_per_atom": 29, "magnetic_order": "none"}, "notes_on_the_results": {"notes": ["Within 1.5 eV of the Fermi level the density of states, per eV and atom and averaged over about 0.1 eV, is highest (1.11) at −1.15 eV. It stays above half of that from −2.78 to −0.18 eV, which reaches beyond those 1.5 eV. Within 1.5 eV of the Fermi level it is lowest (0.46) at +0.15 eV."]}, "run_times": {"this_property": ["Our DFT code, r²SCAN+rVV10 single point with density of states (14 atoms, 363 k-points, 1,200-point k-mesh for the density of states): 56 s on 16 vCPUs (AMD EPYC)."]}}